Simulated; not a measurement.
{"formula": "CaCuP2O7", "space_group": "P-1", "property": "orbital make-up of the electronic states", "method": {"name": "r²SCAN+U (U = 3 eV on Cu), with Löwdin's projections of the states", "program": "our DFT code", "known_error": "In our tests on eleven compounds of Cr to Ni, VASP's U, which acts on other orbitals than our DFT code's, gave the d states 1 to 9 points more of the valence edge, in one made the lowest empty state another band's, and moved the d states' centre up by up to 0.4 eV and the anion's p down by up to 0.6 in the five where those were compared, while another choice of orbitals often changes a share by 10 to 60% of itself."}, "notes": ["Our DFT code projects the states on free atoms' orbitals, made orthogonal by Löwdin's method, and our own script averages over energy, so counts and shares are approximate.", "A shell's centre is the mean energy of the middle 80% of its filled states, over all its element's atoms, and its marks are the means around their 10% and 90% points. Its count includes its share of the bonds, so a formally empty shell has one too.", "What a shell has below the lowest energy that is counted, as in the 2s bands of N, O and F, is left out, so its count can be short.", "Energies are from the valence-band top, and states are counted down to −12 eV. A shell may have gaps between its marks, so its centre is a mean and needn't be a level. Weight in a distant band can pull a mark far out, and the centre too.", "The U lowers the filled states of the shell that it acts on and raises the empty ones, so these figures depend on its size.", "The shares of the highest filled and the lowest empty state are means over any states that are degenerate with them. Those within 0.3 eV can differ, since a flatter band nearby can outweigh that state.", "The rest of the states lies in shells that aren't named, such as most elements' outer s, or in no orbital, as between the atoms. Most metals' empty p shells aren't projected on, so their neighbours' counts and shares take in part of that weight.", "The empty d shell of Ca is projected on for the shares, and not for the counts.", "The d shell of Ca is wide enough to take in part of the neighbours' states, so its weight in the filled states can be too high.", "The remaining notes are on the crystal's structure and ground state.", "In our tests on ten oxides and oxychlorides of divalent Cu, the gap in r²SCAN with a U missed measured ones by 0.4 eV on average, and was from 1.0 too narrow to 0.4 too wide.", "r²SCAN+U can choose the wrong magnetic order, or give one to a crystal that really has none."], "caution": "The crystal's structure or ground state is in some doubt; see the notes after the results.", "structure": {"cell": {"a": 6.216, "b": 6.388, "c": 7.031, "alpha": 68.06, "beta": 85.99, "gamma": 82.38}, "sites": [["Ca", "2i", 0.1521, 0.2264, 0.357], ["Cu", "2i", 0.3404, 0.3962, 0.7453], ["P", "2i", 0.1575, 0.7357, 0.2372], ["P", "2i", 0.3692, 0.8631, 0.8271], ["O", "2i", 0.0238, 0.4025, 0.769], ["O", "2i", 0.0891, 0.8882, 0.3539], ["O", "2i", 0.216, 0.8946, 0.0114], ["O", "2i", 0.2602, 0.7148, 0.7458], ["O", "2i", 0.3665, 0.1088, 0.6722], ["O", "2i", 0.3537, 0.559, 0.3231], ["O", "2i", 0.4073, 0.2396, 0.0899]], "relaxed_in": "r²SCAN+U (U = 3 eV on Cu)", "starting_structure": "a calculated one from the Alexandria database"}, "values": {"filled_shells": {"Cu 3d": {"electrons_per_atom": 9.2, "centre_eV": -3.06, "lower_mark_eV": -5.2, "upper_mark_eV": -1.2}, "P 3p": {"electrons_per_atom": 1.1, "centre_eV": -5.33, "lower_mark_eV": -9.1, "upper_mark_eV": -2.4}, "O 2p": {"electrons_per_atom": 5.1, "centre_eV": -2.93, "lower_mark_eV": -6.6, "upper_mark_eV": -0.6}}, "shares_within_0.3_eV_of_the_valence_band_top_percent": {"O 2p": 86, "Cu 3d": 11, "Ca 3d": 1, "the rest": 2}, "shares_within_0.3_eV_of_the_conduction_band_bottom_percent": {"Cu 3d": 73, "O 2p": 20, "P 3p": 1, "the rest": 6}, "shares_of_the_highest_filled_state_percent": {"O 2p": 85, "Cu 3d": 12, "Ca 3d": 1, "the rest": 2}, "shares_of_the_lowest_empty_state_percent": {"Cu 3d": 74, "O 2p": 19, "P 3p": 1, "the rest": 6}}, "ground_state": {"method": "r²SCAN+U", "program": "our DFT code", "energy_above_hull_meV_per_atom": 24, "magnetic_order": "antiferromagnetic"}, "notes_on_the_results": {"notes": ["The remaining notes are on the crystal's structure and ground state.", "The crystal lies 24 meV per atom above another structure of this formula, a measured one (COD 1001428) in space group P2_1/c.", "The electrons with a U may settle in several states, and this is the lowest that a search found in this cell."]}, "run_times": {"this_property": ["Our DFT code, r²SCAN+U single point with density of states, 2 runs (44 atoms, 48 k-points, 441-point k-mesh for the density of states, spin-polarised): 4.3 to 4.7 min each on 16 vCPUs (AMD EPYC).", "Of these, the runs added for the analysis of the shells (methods run: r²SCAN+U) used 69 vCPU-minutes.", "Of these, the runs added for the analysis of the band edges (methods run: r²SCAN+U) used 75 vCPU-minutes.", "A calculation may also rest on runs that weren't added for it."]}}